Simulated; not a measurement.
{"formula": "AgBiW2O8", "space_group": "I-4", "property": "surface energy and band edges", "of": {"face": "(0 0 1)", "terminations": ["2 O, with BiW at 0.95 Å beneath it as cut", "2 O, with AgW at 1.01 Å beneath it as cut"]}, "method": {"name": "r²SCAN on a slab", "program": "dft"}, "notes": ["The cut breaks 7.1 Ag–O (2.52 Å) and 7.1 Bi–O (2.45 Å) bonds per nm², for the two new faces together.", "The slab's two sides differ, so its energy and stress are their means, and any pair of numbers is in the order of the terminations.", "The slab is bare and stoichiometric. A learned potential (PET-OMat) chose its cut.", "The values leave out spin–orbit coupling.", "The remaining notes are on the crystal's structure and ground state.", "r²SCAN puts Cu's and Ag's filled d levels too high, so such a compound's gap is typically 0.8 to 1.5 eV too narrow, and can close.", "With spin–orbit coupling a gap in r²SCAN is usually too narrow, so it needn't be nearer the real one than the gap without."], "caution": "Some of these results are doubtful; see the notes after them.", "values": {"mean_surface_energy_J_per_m2": null, "ionisation_energy_eV": null, "electron_affinity_eV": null}, "structure": {"cell": {"a": 5.311, "c": 11.467}, "sites": [["Ag", "2a", 0, 0, 0], ["Bi", "2c", 0, 0.5, 0.25], ["W", "2b", 0, 0, 0.5], ["W", "2d", 0, 0.5, 0.75], ["O", "8g", 0.1457, 0.237, 0.4116], ["O", "8g", 0.1592, 0.7371, 0.8331]], "relaxed_in": "r²SCAN", "starting_structure": "a calculated one from the Open Quantum Materials Database", "slab": {"atoms": 36, "thickness_A": 17.2, "surface_cell": {"a": 5.31, "b": 5.31, "gamma": 90.0}}}, "ground_state": {"method": "r²SCAN", "program": "dft", "energy_above_hull_meV_per_atom": 11, "magnetic_order": "none"}, "notes_on_the_results": {"notes": ["As cut, the slab has an electric field inside, from a polar cut or from charge that passes between its sides, and it wasn't relaxed. Another termination of this face needn't have one. Such a field tilts a slab's levels, and makes its energy depend on its thickness. So its figures are unreliable, and none is given as a value.", "The remaining notes are on the crystal's structure and ground state.", "The crystal lies 11 meV per atom above another structure of this formula, one from the Materials Project in space group C2/m."], "on_the_method": {"known_error": "None applies, since it gives no value."}}, "run_times": {"this_property": ["The learned potential PET-OMat, first guess at the structure, which DFT may not use (12 atoms): 11 s on 4 vCPUs (AMD EPYC).", "The learned potential PET-OMat, screening and relaxations of candidate slabs, 5 runs (at most 128 atoms): from 65 s (1 face) to 11 min (12 faces) on 16 vCPUs, summing to 21 min.", "r²SCAN single point, 20 runs: from 15 s (48 atoms, 4 k-points, cell with vacuum) to 11 min (96 atoms, 48 k-points, cell with vacuum) on 16 vCPUs, summing to 51 min.", "r²SCAN single point, 5 runs (12 atoms): from 12 s (63 k-points) to 20 s (80 k-points) on 4 vCPUs (Intel Xeon), summing to 83 s.", "r²SCAN relaxation in a fixed cell, 2 runs (9 k-points, cell with vacuum): 45 s (48 atoms, 8 steps) and 2.0 min (72 atoms, 9 steps) on 16 vCPUs (Intel Xeon).", "r²SCAN single point with band energies (72 atoms, 9 k-points, bands at 20 k-points, cell with vacuum): 2.2 min on 16 vCPUs (Intel Xeon).", "r²SCAN single point with band energies, 2 runs (12 atoms, bands at 1 k-point): 10 s (75 k-points) and 10 s (4×4×4 k-mesh) on 4 vCPUs (Intel Xeon).", "HSE06 single point with band energies (12 atoms, 75 k-points, bands at 5 k-points): 32 s on 16 vCPUs (Intel Xeon).", "HSE06 single point (48 atoms, 4 k-points, cell with vacuum): 1.8 min on 16 vCPUs (Intel Xeon).", "Together these used 21 vCPU-hours.", "These runs were for 7 cuts of its faces together."]}}